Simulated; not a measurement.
{"series": "Au through monolayer 1H-MoS₂ with no defect, under biaxial tension", "what_changes": "the strain", "about": "These values are gathered from the members' own records, and the series may have further members that aren't given here. A pair of members is compared in the methods that have both. The methods disagree on it if two put it in opposite orders, each by more than any stated margin, and it's otherwise too close to tell if one is within that margin. Signs are counted likewise. A percentage is null where the mean size is within the margin. Agreement between methods doesn't show that they're right.", "quantities": [{"quantity": "the barrier for one neutral atom to pass through, from where it lands on the upper face (0 where it falls into the opening; a low one can hide a deep trap, as it leaves out the energy to get away), in eV", "methods_and_checks": ["Plane-wave PAW DFT in our DFT code, on a neutral, free-standing sheet. r²SCAN+rVV10 (in TaS₂ and NbS₂, rev-vdW-DF2) relaxed the minima and paths, which the learned potential PET-MAD-S 1.6 proposed, and the other functionals are single points at its structures. The barriers are unchecked, as we found no measured one for a metal's passage through a known opening. Against related measurements, mostly on supported sheets or bulk crystals, r²SCAN+rVV10 missed two of our marks. Taking a top under the free atom's energy plus 0.3 eV as passable, it gave 4 of 5 reported outcomes (3 of them inferred with DFT's help), but not the only one that was blocked, Au at bilayer silica. For K on graphene it gave a binding 46% (0.46 eV) stronger, and a height just over 7% lower, than those on graphite, against marks of 25% and 7%. It met our marks on 6 bond lengths in graphene's holes (1.2% off on average; 4 are EXAFS fits of N-doped carbon powders) and on adatoms' sites and magnetism (5 of 6 right, but not Co's site). The search can miss a lower path or minimum. A second one, with other random starts and twice the effort, moved 5 of 58 random cases' barriers by over 0.1 eV: one down by 0.4 eV (53%), and four up by 8 to 14%. Another learned potential led DFT to a barrier over 0.1 eV lower in 2 of 27 (by 4 to 5%), and to such a deeper minimum in 1 of 28 (by 7% of its binding). Cells about twice as large moved 10 barriers by 0.05 eV on average (1.5% of their mean, but 45% of the smallest), and their binding energies by up to 7%, though the cases that depend most on the k-mesh weren't among them. In 4 cases VASP, on the same structures, differed by up to 0.02 eV in the barrier (at most 8%) and up to 0.13 eV in the binding energy (29% of that one)."], "members": [{"member": "0%", "r²SCAN+rVV10": 6.14, "HSE06+rVV10": 5.64, "rev-vdW-DF2": 6.19, "RPBE": 6.89}, {"member": "2%", "r²SCAN+rVV10": 4.51, "HSE06+rVV10": 3.91, "rev-vdW-DF2": 4.63, "RPBE": 5.31}, {"member": "4%", "r²SCAN+rVV10": 3.0, "HSE06+rVV10": 2.31, "rev-vdW-DF2": 3.19, "RPBE": 3.87}, {"member": "6%", "r²SCAN+rVV10": 1.58, "HSE06+rVV10": 1.04, "rev-vdW-DF2": 1.8, "RPBE": 2.41}], "agreement": {"margin": 0.1, "all methods": {"on_each_member's_sign": {"agree": 4, "disagree": 0}, "on_each_pair's_order": {"agree": 6, "disagree": 0}}, "HSE06+rVV10 against r²SCAN+rVV10": {"on_each_member's_sign": {"agree": 4, "disagree": 0}, "on_each_pair's_order": {"agree": 6, "disagree": 0}, "mean_difference": -0.582, "mean_absolute_difference_as_percent_of_the_mean_size": 15.3, "mean_absolute_difference_in_changes_between_members_as_percent_of_their_mean_size": 4.1}, "rev-vdW-DF2 against r²SCAN+rVV10": {"on_each_member's_sign": {"agree": 4, "disagree": 0}, "on_each_pair's_order": {"agree": 6, "disagree": 0}, "mean_difference": 0.145, "mean_absolute_difference_as_percent_of_the_mean_size": 3.8, "mean_absolute_difference_in_changes_between_members_as_percent_of_their_mean_size": 3.8}, "RPBE against r²SCAN+rVV10": {"on_each_member's_sign": {"agree": 4, "disagree": 0}, "on_each_pair's_order": {"agree": 6, "disagree": 0}, "mean_difference": 0.812, "mean_absolute_difference_as_percent_of_the_mean_size": 21.3, "mean_absolute_difference_in_changes_between_members_as_percent_of_their_mean_size": 2.6}}}, {"quantity": "the atom's binding energy in the deepest minimum that was found at the opening with the sheet's atoms in their places, from the free atom (positive where it binds), in eV", "methods_and_checks": ["Plane-wave PAW DFT in our DFT code, on a neutral, free-standing sheet. r²SCAN+rVV10 (in TaS₂ and NbS₂, rev-vdW-DF2) relaxed the minima and paths, which the learned potential PET-MAD-S 1.6 proposed, and the other functionals are single points at its structures. The barriers are unchecked, as we found no measured one for a metal's passage through a known opening. Against related measurements, mostly on supported sheets or bulk crystals, r²SCAN+rVV10 missed two of our marks. Taking a top under the free atom's energy plus 0.3 eV as passable, it gave 4 of 5 reported outcomes (3 of them inferred with DFT's help), but not the only one that was blocked, Au at bilayer silica. For K on graphene it gave a binding 46% (0.46 eV) stronger, and a height just over 7% lower, than those on graphite, against marks of 25% and 7%. It met our marks on 6 bond lengths in graphene's holes (1.2% off on average; 4 are EXAFS fits of N-doped carbon powders) and on adatoms' sites and magnetism (5 of 6 right, but not Co's site). The search can miss a lower path or minimum. A second one, with other random starts and twice the effort, moved 5 of 58 random cases' barriers by over 0.1 eV: one down by 0.4 eV (53%), and four up by 8 to 14%. Another learned potential led DFT to a barrier over 0.1 eV lower in 2 of 27 (by 4 to 5%), and to such a deeper minimum in 1 of 28 (by 7% of its binding). Cells about twice as large moved 10 barriers by 0.05 eV on average (1.5% of their mean, but 45% of the smallest), and their binding energies by up to 7%, though the cases that depend most on the k-mesh weren't among them. In 4 cases VASP, on the same structures, differed by up to 0.02 eV in the barrier (at most 8%) and up to 0.13 eV in the binding energy (29% of that one)."], "members": [{"member": "0%", "r²SCAN+rVV10": 1.04, "HSE06+rVV10": 0.8, "rev-vdW-DF2": 0.9, "RPBE": 0.33}, {"member": "2%", "r²SCAN+rVV10": 1.05, "HSE06+rVV10": 0.81, "rev-vdW-DF2": 0.92, "RPBE": 0.35}, {"member": "4%", "r²SCAN+rVV10": 1.07, "HSE06+rVV10": 0.83, "rev-vdW-DF2": 0.94, "RPBE": 0.39}, {"member": "6%", "r²SCAN+rVV10": 1.1, "HSE06+rVV10": 1.1, "rev-vdW-DF2": 0.91, "RPBE": 0.31}], "agreement": {"margin": 0.1, "all methods": {"on_each_member's_sign": {"agree": 4, "disagree": 0}, "on_each_pair's_order": {"agree": 0, "disagree": 0, "too_close_to_tell": 6}}, "HSE06+rVV10 against r²SCAN+rVV10": {"on_each_member's_sign": {"agree": 4, "disagree": 0}, "on_each_pair's_order": {"agree": 0, "disagree": 0, "too_close_to_tell": 6}, "mean_difference": -0.18, "mean_absolute_difference_as_percent_of_the_mean_size": 16.9, "mean_absolute_difference_in_changes_between_members_as_percent_of_their_mean_size": null}, "rev-vdW-DF2 against r²SCAN+rVV10": {"on_each_member's_sign": {"agree": 4, "disagree": 0}, "on_each_pair's_order": {"agree": 0, "disagree": 0, "too_close_to_tell": 6}, "mean_difference": -0.148, "mean_absolute_difference_as_percent_of_the_mean_size": 13.8, "mean_absolute_difference_in_changes_between_members_as_percent_of_their_mean_size": null}, "RPBE against r²SCAN+rVV10": {"on_each_member's_sign": {"agree": 4, "disagree": 0}, "on_each_pair's_order": {"agree": 0, "disagree": 0, "too_close_to_tell": 6}, "mean_difference": -0.72, "mean_absolute_difference_as_percent_of_the_mean_size": 67.6, "mean_absolute_difference_in_changes_between_members_as_percent_of_their_mean_size": null}}}]}